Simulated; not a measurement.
{"property": "core-level binding energies and their shifts (XPS)", "surface": "dried amorphous SiO₂, with strained, exposed Si and 1.4 free OH per nm²", "species": "Mo(NMe2)4 (tetrakis(dimethylamido)molybdenum), after a reaction on the surface. It is split into C6H18MoN3 (bonded to the surface's O) and C2H6N (bonded to the surface's Si). Within the adsorbate 1 Mo–N bond opened. Within the slab 1 Si–O bond opened.", "structure_from": "r²SCAN+rVV10 in our DFT code relaxed it, after a search with a learned potential. That search was for the whole adsorbate and met this product on the way, so other products may lie lower, and the barrier to it wasn't calculated.", "series": ["Core levels of the products of the adsorption of compounds of Mo on dried amorphous SiO₂, with strained, exposed Si and 1.4 free OH per nm², changing the ligands", "Core levels of the products of the adsorption of the compounds M(NMe2)4 on dried amorphous SiO₂, with strained, exposed Si and 1.4 free OH per nm², changing the central atom M", "Core levels of the products of the adsorption of Mo(NMe2)4 on amorphous SiO₂, changing how the surface is ended"], "slab": "The slab was cut from a glass that the learned potential PET-MAD-S 1.6 quenched from the melt, and that r²SCAN+rVV10 relaxed to zero stress. Its lower part is held, and the cut bonds there are capped with H or OH. That potential chose which silanols to condense, and annealed the top, and r²SCAN+rVV10 then chose among several forms. Here its cell has 58 O, 29 Si, 32 H, Mo, 8 C and 4 N in all, on 1.45 nm², which makes 0.69 of the added species per nm². This is one patch of 1.5 nm² of one glass, whose sites differ from each other and from other patches'. It has strained small rings, and hollows about 5 Å deep. Its two silanols are a vicinal pair, with no hydrogen bond. One top Si is strongly flattened, and may be unusually reactive. The clean face is metastable, as a rearranged form of a slab of 95 atoms lies about 2.4 eV lower in r²SCAN+rVV10.", "definition": "A binding energy is the energy that takes one electron out of that atom's core shell, with the other electrons relaxed and the nuclei held, as in the main line of an X-ray photoelectron spectrum (XPS). It counts from the clean face's vacuum level, with the substrate's own lines held where they are on the clean face, as spectra are aligned in practice. A measured spectrum counts from the sample's Fermi level, and so lies several eV lower, so it's the distances between the lines here, the substrate's included, that compare with one. A shift is this line less the other, so that a positive one is a higher binding energy. Its initial-state part is the change in the depth of the shell's Kohn–Sham level without a hole, and its final-state part is the rest, which is negative where the hole is better screened. Satellites, multiplets and vibrations are left out.", "method": "Plane-wave PAW DFT in VASP 6.6.1, in r²SCAN, HSE06 and PBEsol, all on that one structure, with a cutoff of 450 eV, real-space projectors, Gaussian smearing of 0.05 eV, the Γ point, and the Coulomb kernel cut off across the vacuum. The PAW files are O, Si_GW, H, Mo_sv, C and N_GW. Each energy is the difference of two self-consistent total energies, with and without the hole (ΔSCF). The hole is spherical and has no spin, and the rest of the core is frozen. The runs have no spin. The electron leaves the slab. Our own classical correction turns the thin slab, with a hole in every cell, into a thick solid with one hole. It treats the hole as a charge in a layered dielectric (after Komsa and Pasquarello, Phys. Rev. Lett. 110, 095505, 2013), whose permittivity is the slab's own answer to a field in r²SCAN. With a hole the bands' fillings are held, with few or no empty bands, so VASP's warnings of too few bands and of their order are expected. The energy is minimised until a step gains under 3 meV, or for at most 16 steps (twice, if those still gain over 30), in PBEsol from the ground state's orbitals, and then in each other functional from the last one's. That aims at the state which grows out of the ground state, though where the hole pulls an empty level down, electrons can drift into it. Charges are Bader's, from critic2, and count the hole's own. They're only a rough guide to a shift, since a hole makes its atom's basin swell, and the border between two atoms of one element moves easily. So a species' gain of Bader electrons overstates what the hole draws from the slab, most of all where its atom is bonded to the surface. A bond here is a distance within about 0.4 Å of the sum of two covalent radii.", "scale": "", "known_errors": "Our lab check was on OH, water and small molecules on oxides, half of them on TiO₂. r²SCAN missed 14 measured shifts between two lines of one element in one sample by 0.30 eV on average, or 11% of their mean size (HSE06 by 0.31 eV and PBEsol by 0.29 eV), and by 1.1 at most, and had the right sign in 14 of the 14 of 0.2 eV or more. It missed 4 distances between lines of unlike elements by 0.34 eV on average, or 0.16% (HSE06 by 0.26 eV and PBEsol by 0.53 eV), and by 0.5 at most. That met our own marks. It had no case like this one, with such a species on this sort of substrate, so these values' errors may be larger. A transition metal's own line in a compound is less sure: r²SCAN missed 6 measured shifts of Ti, Cr, Fe and Co between gases by 0.45 eV on average, or 18% (HSE06 by 0.30 eV). The scale of Mo is set in a metallic crystal, and carries over to other materials less well. On such scales r²SCAN's binding energies of gases were off from measurements by -0.1 to +0.1 eV for Sn, -1.2 to -0.3 eV for Ti, -1.1 to -0.3 eV for Cr, +0.3 to +0.4 eV for Fe and +0.2 to +0.9 eV for Co (at most 0.3%), and no other element was tested. A distance between such a line and another element's has that error too, and shifts between like compounds should be surer. On the molecules by which we chose the PAW files, r²SCAN's shifts differed on average from those of all-electron PySCF, whose whole core relaxes, by 0.17 eV for Mo (3%; 4 molecules; 0.04 eV in the final-state part alone), 0.04 eV for N (1%; 8 molecules; 0.02 eV in the final-state part alone), 0.05 eV for C (1%; 10 molecules; 0.03 eV in the final-state part alone), 0.18 eV for Si (7%; 6 molecules; 0.11 eV in the final-state part alone) and 0.03 eV for O (2%; 8 molecules; 0.05 eV in the final-state part alone). In tests on a few insulators and semiconductors, a line moved by 0.03 eV on average and 0.16 at most with the holes twice as far apart, at the same coverage (21 holes, in PBEsol); by 0.03 eV on average and 0.10 at most with a thicker slab (9 holes, in PBEsol); by 0.01 eV on average and 0.08 at most with a finer k-mesh (15 holes, in PBEsol); by 0.03 eV on average and 0.13 at most with a cutoff of 600 eV and exact projectors (9 holes, in r²SCAN). Between our thin slabs of one compound, the distance of the substrate's own lines from each other varies by up to about 0.4 eV (0.7 in SrTiO₃). No shift of a surface species from a free molecule was checked against measurements, and such a one also has the error of the face's vacuum level. The lines are for this coverage, and include the field of the species in the other cells. In three PBEsol tests outside metals, a quarter of the coverage moved a line by 0.14 to 0.37 eV, or 14 to 27% of the species' change to the vacuum level. A line also depends on its structure: bonds 0.02 Å shorter moved one molecule's Hf 4f by 0.22 eV.", "substrate": {"about": "Its own lines are of a hole on one atom near the clean slab's middle, which is only 5 Å under its outermost atoms, moved by their initial-state shifts to the mean of that element's atoms there.", "binding_energy_eV": {"Si 2p3/2": {"r²SCAN": 108.81, "HSE06": 108.85, "PBEsol": 108.57}, "O 1s": {"r²SCAN": 538.17, "HSE06": 538.16, "PBEsol": 538.18}}, "standard_deviation_of_those_atoms'_levels_in_r²SCAN_eV": {"Si": 0.18, "O": 0.16}, "electronic_permittivity_in_the_slab's_middle_in_r²SCAN": 2.3, "change_of_the_vacuum_level_from_the_clean_face's_in_r²SCAN_eV": -0.65}, "lines": [{"line": "Mo 3d5/2", "atom": "Mo1", "which_is": "Mo in C6H18MoN3, bonded to 3 N, and to 3 O of the surface", "atoms_like_it_with_itself": 1, "bond_lengths_ang": {"N": [1.93, 1.93, 1.97], "surface O": [2.15, 2.49, 2.52]}, "height_over_the_clean_face's_outermost_heavy_atom_ang": 0.9, "binding_energy_eV": {"r²SCAN": 234.18, "HSE06": 234.67, "PBEsol": 233.98}, "shifts": [{"from": "free Mo(NMe2)4's Mo bonded to 4 N", "eV": {"r²SCAN": 0.68, "HSE06": 0.65, "PBEsol": 0.71}, "initial-state_part_in_r²SCAN_eV": 1.53, "final-state_part_in_r²SCAN_eV": -0.85}], "in_r²SCAN": {"bader_charge_without_and_with_the_hole_e": [1.86, 1.66], "species'_gain_of_bader_electrons_with_the_hole": 0.25, "correction_for_the_hole's_images_already_included_eV": 2.46}}, {"line": "N 1s", "atom": "N2", "which_is": "N in C2H6N, bonded to 2 C, and to Si of the surface", "atoms_like_it_with_itself": 1, "bond_lengths_ang": {"C": [1.45, 1.45], "surface Si": [1.68]}, "height_over_the_clean_face's_outermost_heavy_atom_ang": 0.0, "binding_energy_eV": {"r²SCAN": 404.11, "HSE06": 404.15, "PBEsol": 404.26}, "shifts": [{"from": "free Mo(NMe2)4's N bonded to 2 C and Mo", "eV": {"r²SCAN": 1.04, "HSE06": 1.01, "PBEsol": 1.0}, "initial-state_part_in_r²SCAN_eV": 0.88, "final-state_part_in_r²SCAN_eV": 0.16}], "in_r²SCAN": {"bader_charge_without_and_with_the_hole_e": [-1.58, -1.33], "species'_gain_of_bader_electrons_with_the_hole": 0.15, "correction_for_the_hole's_images_already_included_eV": 2.35}}, {"line": "C 1s", "atom": "C3", "which_is": "C in C2H6N, bonded to 3 H and N", "atoms_like_it_with_itself": 2, "bond_lengths_ang": {"H": [1.09, 1.09, 1.1], "N": [1.45]}, "height_over_the_clean_face's_outermost_heavy_atom_ang": 0.9, "binding_energy_eV": {"r²SCAN": 290.96, "HSE06": 290.97, "PBEsol": 290.94}, "shifts": [{"from": "free Mo(NMe2)4's C bonded to 3 H and N", "eV": {"r²SCAN": 0.39, "HSE06": 0.34, "PBEsol": 0.39}, "initial-state_part_in_r²SCAN_eV": 0.76, "final-state_part_in_r²SCAN_eV": -0.37}], "in_r²SCAN": {"bader_charge_without_and_with_the_hole_e": [0.35, -0.75], "species'_gain_of_bader_electrons_with_the_hole": 0.1, "range_of_the_like_atoms'_initial-state_shifts_from_this_one_eV": [0.0, 0.29], "correction_for_the_hole's_images_already_included_eV": 2.38}}, {"line": "N 1s", "atom": "N4", "which_is": "N in C6H18MoN3, bonded to 2 C and Mo", "atoms_like_it_with_itself": 3, "bond_lengths_ang": {"C": [1.45, 1.45], "Mo": [1.93]}, "height_over_the_clean_face's_outermost_heavy_atom_ang": 1.7, "binding_energy_eV": {"r²SCAN": 403.26, "HSE06": 403.23, "PBEsol": 403.52}, "shifts": [{"from": "free Mo(NMe2)4's N bonded to 2 C and Mo", "eV": {"r²SCAN": 0.2, "HSE06": 0.09, "PBEsol": 0.26}, "initial-state_part_in_r²SCAN_eV": 0.96, "final-state_part_in_r²SCAN_eV": -0.76}], "in_r²SCAN": {"bader_charge_without_and_with_the_hole_e": [-1.15, -1.15], "species'_gain_of_bader_electrons_with_the_hole": 0.17, "range_of_the_like_atoms'_initial-state_shifts_from_this_one_eV": [-0.27, 0.09], "correction_for_the_hole's_images_already_included_eV": 2.46}}, {"line": "C 1s", "atom": "C5", "which_is": "C in C6H18MoN3, bonded to 3 H and N", "atoms_like_it_with_itself": 6, "bond_lengths_ang": {"H": [1.09, 1.1, 1.1], "N": [1.45]}, "height_over_the_clean_face's_outermost_heavy_atom_ang": 2.5, "binding_energy_eV": {"r²SCAN": 290.51, "HSE06": 290.54, "PBEsol": 290.52}, "shifts": [{"from": "free Mo(NMe2)4's C bonded to 3 H and N", "eV": {"r²SCAN": -0.07, "HSE06": -0.09, "PBEsol": -0.02}, "initial-state_part_in_r²SCAN_eV": 0.54, "final-state_part_in_r²SCAN_eV": -0.61}], "in_r²SCAN": {"bader_charge_without_and_with_the_hole_e": [0.36, -0.74], "species'_gain_of_bader_electrons_with_the_hole": 0.12, "range_of_the_like_atoms'_initial-state_shifts_from_this_one_eV": [-0.12, 0.22], "correction_for_the_hole's_images_already_included_eV": 2.52}}, {"line": "Si 2p3/2", "atom": "Si6", "which_is": "surface Si bonded to 3 O, and to N of the species", "atoms_like_it_with_itself": 1, "bond_lengths_ang": {"O": [1.62, 1.64, 1.65], "species N": [1.68]}, "height_over_the_clean_face's_outermost_heavy_atom_ang": -1.4, "doubt": "Its energy was slow to settle, probably as electrons drifted into a level that the hole pulls down. So every functional's value may include some or all of that transfer, and a measured line may be split, or lie higher. ", "binding_energy_eV": {"r²SCAN": 108.18, "HSE06": 108.28, "PBEsol": 107.91}, "shifts": [{"from": "the substrate's own line", "eV": {"r²SCAN": -0.64, "HSE06": -0.57, "PBEsol": -0.66}, "initial-state_part_in_r²SCAN_eV": -0.35, "final-state_part_in_r²SCAN_eV": -0.29}], "in_r²SCAN": {"bader_charge_without_and_with_the_hole_e": [3.19, 3.35], "correction_for_the_hole's_images_already_included_eV": 2.31}}, {"line": "O 1s", "atom": "O7", "which_is": "surface O bonded to 2 Si, and to Mo of the species", "atoms_like_it_with_itself": 2, "bond_lengths_ang": {"Si": [1.67, 1.74], "species Mo": [2.49]}, "height_over_the_clean_face's_outermost_heavy_atom_ang": -0.8, "doubt": "Its energy was slow to settle, probably as electrons drifted into a level that the hole pulls down. So every functional's value may include some or all of that transfer, and a measured line may be split, or lie higher. ", "binding_energy_eV": {"r²SCAN": 537.75, "HSE06": 537.86, "PBEsol": 537.69}, "shifts": [{"from": "the substrate's own line", "eV": {"r²SCAN": -0.42, "HSE06": -0.3, "PBEsol": -0.48}, "initial-state_part_in_r²SCAN_eV": 0.35, "final-state_part_in_r²SCAN_eV": -0.77}], "in_r²SCAN": {"bader_charge_without_and_with_the_hole_e": [-1.61, -0.96], "range_of_the_like_atoms'_initial-state_shifts_from_this_one_eV": [0.0, 0.14], "correction_for_the_hole's_images_already_included_eV": 2.33}}, {"line": "O 1s", "atom": "O8", "which_is": "surface O bonded to Si, and to Mo of the species", "atoms_like_it_with_itself": 1, "bond_lengths_ang": {"Si": [1.57], "species Mo": [2.15]}, "height_over_the_clean_face's_outermost_heavy_atom_ang": -0.9, "binding_energy_eV": {"r²SCAN": 535.13, "HSE06": 535.1, "PBEsol": 535.3}, "shifts": [{"from": "the substrate's own line", "eV": {"r²SCAN": -3.04, "HSE06": -3.06, "PBEsol": -2.87}, "initial-state_part_in_r²SCAN_eV": -2.06, "final-state_part_in_r²SCAN_eV": -0.98}], "in_r²SCAN": {"bader_charge_without_and_with_the_hole_e": [-1.48, -0.86], "correction_for_the_hole's_images_already_included_eV": 2.33}}], "agreement_of_the_functionals": {"shifts_whose_sign_they_agree_on": 6, "shifts_whose_sign_they_disagree_on": 0, "other_shifts_within_0.1_eV_of_zero_in_one_or_more": 2, "their_mean_span": "0.11 eV, or 13% of the shifts' mean size"}, "clean_face's_top_atoms'_binding_energies_in_r²SCAN_eV": ["O bonded to H and Si, 0.3 Å deep: 538.64", "Si bonded to 4 O, 1.1 Å deep: 109.34", "O bonded to 2 Si, 1.6 Å deep: 537.91"], "structure": {"about": "In Å, with z along the outward normal. The atoms with lines are numbered, and the rest of the species and the slab's nearest atoms follow.", "cell_ang": [[12.048, 0.0, 0.0], [-0.184, 12.041, 0.0], [0.0, 0.0, 25.0]], "atoms": ["Mo1 0.00 0.00 0.00", "N2 3.65 0.99 -0.92", "C3 3.53 2.16 -0.06", "N4 -1.61 -0.71 0.78", "C5 0.31 2.65 1.59", "Si6 2.68 0.82 -2.28", "O7 -1.35 1.25 -1.67", "O8 -0.39 -1.13 -1.78", "N 0.34 1.20 1.53", "C 0.44 0.68 2.89", "H 1.23 3.05 2.04", "H -0.52 3.00 2.22", "H 0.20 3.08 0.60", "H 0.46 -0.41 2.88", "H -0.40 1.01 3.50", "H 1.36 1.04 3.39", "C -2.61 0.13 1.42", "C -2.01 -2.10 0.77", "H -2.26 1.16 1.48", "H -2.84 -0.23 2.43", "H -3.54 0.12 0.83", "H -3.04 -2.21 0.40", "H -1.35 -2.67 0.12", "H -1.96 -2.53 1.78", "C 2.61 -1.00 1.22", "N 1.41 -1.24 0.44", "C 1.39 -2.63 -0.01", "H 3.51 -1.25 0.64", "H 2.66 0.03 1.54", "H 2.61 -1.66 2.11", "H 2.35 -2.90 -0.45", "H 0.62 -2.76 -0.77", "H 1.21 -3.31 0.83", "C 4.98 0.41 -0.85", "H 5.02 -0.53 -1.40", "H 5.24 0.19 0.19", "H 5.75 1.08 -1.25", "H 3.61 1.87 0.99", "H 2.55 2.64 -0.19", "H 4.29 2.91 -0.28", "Si -1.60 -0.32 -2.37", "O 3.03 1.91 -3.43", "O 2.87 -0.70 -2.87", "O 1.13 1.25 -1.87", "Si -0.13 2.30 -2.12", "O 4.60 -6.91 -1.05", "O 0.37 3.80 -1.65", "O -0.67 2.70 -3.60", "H -0.67 7.09 -1.35", "O -3.06 -0.90 -1.90", "H 5.47 -6.66 -0.72", "O -1.67 -0.35 -4.04", "O 4.47 -4.33 -1.54", "O 6.85 -2.63 -1.95", "O 4.75 -2.61 -3.42", "Si 3.83 -1.40 -3.98", "O -4.91 -0.52 -3.57", "Si 2.81 2.36 -4.95", "O 0.45 -1.84 -4.68", "O 4.77 -0.23 -4.56", "O -0.52 6.16 -1.17", "Si 5.62 -3.59 -2.47", "Si -0.42 -0.55 -5.08", "O 0.46 0.78 -4.87"]}, "run_times": ["the ground state of a slab in VASP, in PBEsol and then r²SCAN and then HSE06, with its answer to a field (132 atoms): 1,282 s on 16 vCPUs (AMD EPYC).", "a core hole of a slab in VASP, in PBEsol and then r²SCAN and then HSE06, 8 runs (132 atoms): 675 to 1,229 s each on 16 vCPUs (AMD EPYC, Intel Xeon)."]}